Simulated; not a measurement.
{"formula": "CaPd4Si3", "space_group": "P4/mmm", "property": "optical response and colour of a metal", "method": {"name": "r²SCAN", "program": "dft", "known_error": "In our tests on 21 metals, its reflectance near 633 nm missed the measured one by 4 percentage points in the median, but by 19 to 28 in copper, TiN and AuAl₂, and in an earlier test by 38 in VN."}, "notes": ["The spectrum is that of independent particles, without local fields or spin–orbit coupling. The free electrons' damping isn't calculated, but taken as 0.1 eV. The transitions between bands are smeared by 0.1 eV, and their lifetimes, which would smooth peaks and dips, are left out.", "A reflectance is a flat surface's at normal incidence, and the colour is that of its mirror reflection in daylight. They and ε are means over polarisations. The film is free-standing and has that mean ε, and the sunlight is AM1.5G. The sphere is far smaller than the wavelength, and a value for a range is a mean over photon energy.", "The lowest plasmon is taken as the first energy at which ε₁ rises through zero with an ε₂ under 2, or under 5 if that zero is sharp. The strongest peak of energy loss can lie far higher. Over 8 eV ε₁ often grazes zero, so the plasmon can be many eV wide, and another zero could have counted. Its energy hasn't been tested against measurement."], "values": {"unscreened_plasma_energy_of_free_electrons_eV": 4.9, "least_unscreened_plasma_energy_over_polarisations_eV": 3.77, "polarisation_of_plasmon_and_onset": "across c", "lowest_plasmon_eV": 13.46, "interband_onset_eV": null, "reflectance_percent": {"450 nm": 48, "550 nm": 60, "633 nm": 66, "650 nm": 67}, "permittivity_at_633_nm": {"ε1": -9.9, "ε2": 12}, "interband_ε2": {"0.5 eV": 62, "0.75 eV": 53, "1 eV": 41, "1.25 eV": 37, "1.5 eV": 21, "2 eV": 11, "3 eV": 7.3, "5 eV": 6.6}, "plasmonic_quality_−ε1/ε2_at_633_nm": 0.84, "colour_CIELAB": {"L*": 82, "a*": -1, "b*": 11, "C*": 11}, "sunlight_absorbed_by_an_opaque_piece_percent": 33, "daylight_through_a_10_nm_film_percent": 36, "width_of_hyperbolic_range_eV": 0.0, "absorption_of_a_small_sphere_in_water_um2_per_um3": {"400 to 700 nm": 28, "700 to 1350 nm": 4.2}, "mean_interband_ε2_from_800_to_2500_nm": 42}, "structure": {"cell": {"a": 4.104, "c": 7.84}, "sites": [["Ca", "1a", 0, 0, 0], ["Pd", "4i", 0, 0.5, 0.319], ["Si", "1b", 0, 0, 0.5], ["Si", "2h", 0.5, 0.5, 0.1523]], "relaxed_in": "r²SCAN", "starting_structure": "a calculated one from the Alexandria database"}, "ground_state": {"method": "r²SCAN", "program": "dft", "energy_above_hull_meV_per_atom": 23, "magnetic_order": "none"}, "notes_on_the_results": {"notes": ["The free electrons' plasma energy is 4.90 eV (5.4 across c and 3.8 along c). The plasmon is given for light polarised across c, where the crystal conducts best. That polarisation's ε₁ first rises through zero at 3.58 eV, but with an ε₂ of 5.9 that is too damped to count as a plasmon. The lowest zero that is sharp, or has little loss, is the plasmon at 13.46 eV.", "For light polarised across c, the ε₂ of the transitions between bands is already over 1 at 0.3 eV, the lowest energy that is looked at, so no onset is given. A clear window, in which it stays under 1 just above the plasmon, is looked for only where the plasmon lies under 5 eV.", "At 633 nm, by axis, ε is −8.2 + 12i across c and −13 + 11i along c. Depending on the polarisation, it reflects 63% across c and 73% along c, a contrast of 10 points.", "The absorption of a small sphere of it in water has no strong, clear peak between 0.5 and 5 eV, but rises to 57 μm² per μm³ by 5 eV. The sphere's plasmon needs ε₁ near −3.5 and a small ε₂.", "From 6.82 eV to 7.38 eV, ε₁ is negative for one polarisation and positive for another, and that is the widest of several such stretches. But to count as hyperbolic it has to be larger in size than ε₂ in both, and no such range is 0.05 eV wide. Within that stretch it comes nearest at 6.96 eV, where ε is 0.16 + 4.5i across c and −0.15 + 4.4i along c."]}, "run_times": {"this_property": ["r²SCAN single point with independent-particle optics (8 atoms, 432 k-points, 116 bands, k·p interpolation between the k-points): 67 s on 4 vCPUs (AMD EPYC)."]}}